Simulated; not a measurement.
{"material": "amorphous SiO₂/largely crystalline HfO₂ with an oxide layer of 75% Ho and 25% Ti", "family": "dipole layers between amorphous silica and largely crystalline hafnia", "design": {"dopant": "Ti", "codopant": "Ho", "share": 75}, "added_cations_1e14_per_cm2": {"Ho": 5.44, "Ti": 1.81}, "method": "Learned potentials made this structure. NEP89 quenched the two films, and PET-MAD relaxed them, and then, with every mass set to 25 u, melted the middle of the stack at 5000 K, held it at 3200 K for 4.5 ps, cooled it to 1400 K in 9 ps and then to 100 K, and relaxed it. r²SCAN in our DFT code at 500 eV (PAW, Γ point, dipole correction) then relaxed it for up to 12 steps, towards 0.12 eV/Å. Atoms tagged 0 stayed where the potentials put them, and those tagged 2 moved as one body. The undoped stacks' and crystalline oxides' values were calculated beforehand in our DFT code, with the same PAW files. A threshold shift is the vacuum step of a blank, which is the same stack with a layer of HfO₂, less this stack's. The learned potential is poor for open 4f shells, so it melted Y in place of Ho, and only the DFT relaxation tells the two apart. There Ho is trivalent, with its 4f electrons held in the core, so their levels are left out of the gap.", "check_against_measurements": "This method missed its check: for six elements, differences between mean shifts were 0.32 V off, where 0.25 was allowed and predicting no change gives 0.44. That supports a large change's direction, and not its size. The other quantities are unchecked. No measured shift was compared for Ho. Measured with Ti alone, in other stacks: about +0.25 V for 1 nm of its oxide (Maeng et al., Applied Physics Letters 96, 082905, 2010).", "limits": "There is no silicon channel, gate metal or fixed charge, and the layer was put at the interface by hand. The potentials have no explicit long-range electrostatics. PET-MAD's energies favour large dipoles more than r²SCAN's do, so it probably exaggerates differences between layers. The slab's free faces can set its gap. The melt's height is fixed by an assumed volume for each oxide, which the added thickness mostly repeats.", "note": "This is one small glass. Its step scatters from glass to glass by 0.6 to 1.2 V, depending on the layer, so only the mean of many is a prediction. A state's shares are as our DFT code divides it among the atoms, and another division would give other shares.", "caution": "Some of these results are doubtful; see the notes after them.", "zero_of_the_shifts": "The blank only adds HfO₂ to HfO₂, which should shift nothing, yet its vacuum step lies 0.26 ± 0.05 V from that of the stack with no layer, for an unknown cause. So the zero of these shifts is unsure by about that much, and those from the blank were mostly more negative than the measured ones. This layer's mean shift is negative from the blank and positive from the stack with no layer, so the calculation doesn't show which way it moves a threshold.", "threshold_shift_of_all_cells_V": {"mean": -0.199, "standard_error": 0.074, "cells": 127, "mean_from_the_stack_with_no_layer": 0.061}, "r2SCAN": {"vacuum_step_hafnia_less_silica_eV": -1.172, "slab_gap_eV": 3.497, "highest_filled_state_shares": {"Si": 0.0, "O": 0.95, "Hf": 0.05, "Ho": 0.0, "Ti": 0.0}, "lowest_empty_state_shares": {"Si": 0.01, "O": 0.23, "Hf": 0.05, "Ho": 0.01, "Ti": 0.7}, "threshold_shift_V": -0.694, "largest_force_left_eV_per_angstrom": 0.242, "dopants": {"Ho": {"effective_coordination_number": 5.71, "oxygen_bond_angstrom": 2.264, "share_of_its_oxygens_on_Si": 0.45, "share_of_its_oxygens_on_Hf": 0.61}, "Ti": {"effective_coordination_number": 3.84, "oxygen_bond_angstrom": 1.817, "share_of_its_oxygens_on_Si": 0.12, "share_of_its_oxygens_on_Hf": 0.75}}, "Si_O_Si_bridges": 42, "oxygens_on_one_Si": 13, "O_O_bonds": 0}, "structure_from_the_learned_potentials": {"cell_angstrom": [10.5, 10.5, 29.0], "elements": "Si O O O O Si O Si O O O O O O O O Si O O O O Si Si O Si Si Si Si O O O O O O O O O Si O O O Si Si O O O Si O Si Si Si Si O O Si O O O O O O O Si Si O O Si Si O Si O O O O O O O Hf O O O O O O Hf Hf Hf Hf Hf Hf Hf O O Hf Hf Hf Hf Hf Hf Hf Hf Hf Hf O O O O O Hf O O O Hf O O Hf O O O O O O O O O O O O O Hf O O Hf O O O O O Hf O O O O O Ho O O Ho Ho O O Ho O O O Ho O O Ti O Ho Ti O O O", "tags": "000001100110010111111111100010001000000110111110011101001001010011111110221112121112121112222121111112212212211121221112221222122211222211122112111111111111111111111", "positions_angstrom": [[9.438, 1.567, 7.225], [3.667, 6.087, 7.384], [10.252, 8.343, 5.605], [7.912, 2.169, 7.378], [0.241, 3.894, 8.506], [5.156, 6.064, 10.855], [6.236, 1.392, 11.51], [0.986, 3.529, 7.133], [6.335, 0.138, 7.14], [8.147, 7.933, 10.546], [9.025, 3.6, 9.967], [3.45, 8.221, 8.908], [4.907, 9.695, 5.248], [0.82, 2.6, 10.651], [9.073, 8.654, 8.104], [2.115, 4.08, 12.366], [2.034, 5.499, 11.537], [0.407, 2.236, 13.295], [0.932, 5.358, 10.374], [4.192, 0.124, 10.554], [5.706, 7.479, 11.536], [6.81, 8.598, 11.151], [1.032, 5.341, 17.732], [3.53, 5.916, 11.106], [10.08, 4.904, 9.589], [6.342, 1.71, 7.495], [2.511, 9.424, 8.318], [1.383, 8.343, 5.808], [5.94, 4.76, 11.291], [2.467, 2.821, 7.255], [5.47, 8.047, 7.188], [5.261, 2.635, 6.679], [10.16, 5.271, 14.335], [9.355, 0.16, 6.444], [1.267, 4.969, 6.459], [10.402, 2.577, 6.369], [9.43, 6.233, 8.845], [3.481, 10.419, 5.66], [10.253, 1.352, 8.619], [2.172, 9.202, 11.775], [5.377, 6.395, 9.269], [2.72, 5.62, 6.138], [2.653, 0.022, 10.968], [9.02, 5.217, 11.809], [5.871, 1.722, 9.057], [7.014, 9.545, 12.519], [1.461, 2.59, 12.124], [7.583, 8.795, 5.859], [6.082, 9.27, 6.324], [5.666, 0.606, 10.195], [6.469, 0.573, 12.946], [9.336, 7.762, 9.448], [2.229, 6.995, 5.374], [9.072, 1.316, 11.103], [9.071, 9.065, 6.515], [2.196, 9.582, 5.089], [1.427, 6.76, 12.424], [1.453, 8.596, 7.414], [3.56, 4.339, 5.472], [6.431, 9.698, 9.994], [3.37, 10.364, 7.3], [0.174, 8.122, 10.346], [4.518, 7.212, 8.197], [3.714, 2.834, 6.158], [10.402, 8.736, 13.013], [2.787, 3.072, 15.105], [0.862, 8.212, 11.837], [8.838, 5.369, 13.384], [2.448, 1.296, 11.964], [9.911, 2.141, 10.018], [1.921, 10.352, 9.511], [3.457, 1.497, 5.228], [0.291, 9.873, 21.884], [3.796, 2.099, 22.092], [9.061, 2.907, 16.442], [2.117, 5.793, 18.774], [0.009, 1.376, 19.249], [7.294, 0.627, 23.473], [5.245, 0.422, 19.339], [7.29, 9.873, 21.886], [5.695, 8.146, 15.695], [5.637, 3.404, 20.224], [1.292, 1.508, 16.782], [5.542, 7.034, 23.904], [7.362, 4.888, 19.873], [3.794, 0.625, 23.472], [9.091, 2.607, 18.448], [7.108, 9.883, 19.719], [3.611, 5.014, 15.468], [2.042, 8.464, 22.369], [9.043, 3.217, 22.388], [9.041, 4.591, 23.858], [2.044, 1.777, 23.908], [5.694, 7.075, 17.82], [5.543, 8.464, 22.368], [0.491, 10.008, 19.806], [1.917, 2.273, 18.66], [4.401, 1.867, 15.219], [3.721, 8.713, 15.911], [5.72, 2.208, 18.551], [3.777, 9.49, 19.7], [7.292, 5.883, 23.483], [3.792, 5.884, 23.482], [5.549, 8.609, 20.266], [9.042, 7.033, 23.904], [5.541, 9.838, 23.835], [8.974, 8.169, 15.969], [2.04, 4.591, 23.857], [5.544, 3.216, 22.389], [10.022, 0.335, 15.212], [5.667, 6.017, 19.471], [9.073, 9.025, 20.017], [0.292, 5.883, 23.482], [7.178, 8.601, 18.13], [3.791, 4.624, 21.903], [0.293, 0.627, 23.472], [8.86, 3.513, 20.218], [7.218, 3.72, 18.179], [2.374, 0.385, 19.206], [0.292, 4.625, 21.902], [5.542, 4.592, 23.857], [7.293, 4.626, 21.902], [1.995, 8.638, 20.249], [0.293, 2.102, 22.093], [9.045, 9.836, 23.837], [2.041, 7.033, 23.902], [3.799, 2.901, 18.162], [3.793, 7.347, 22.087], [0.292, 7.347, 22.085], [9.043, 8.462, 22.369], [2.184, 3.265, 20.301], [8.507, 6.343, 19.252], [2.045, 3.216, 22.388], [9.044, 1.776, 23.91], [7.292, 7.346, 22.086], [7.295, 2.101, 22.094], [7.205, 6.173, 16.591], [7.699, 1.32, 13.615], [9.102, 7.81, 18.086], [5.546, 1.776, 23.911], [2.044, 9.838, 23.837], [5.165, 3.922, 14.826], [1.664, 8.952, 15.727], [3.788, 9.872, 21.884], [7.534, 3.429, 11.728], [0.021, 9.377, 17.932], [7.941, 6.696, 13.812], [3.76, 4.759, 19.658], [0.48, 3.151, 15.369], [1.628, 5.091, 16.186], [5.093, 0.716, 13.727], [0.738, 7.057, 14.997], [3.1, 6.912, 14.898], [7.919, 4.079, 13.804], [5.907, 2.052, 16.532], [9.569, 0.348, 13.104], [7.665, 1.136, 18.852], [4.039, 8.394, 17.896], [7.438, 7.494, 15.338], [0.458, 3.82, 18.06], [7.137, 3.855, 15.865], [0.656, 10.349, 16.401], [3.74, 0.149, 15.986], [10.489, 6.515, 17.308], [4.503, 5.609, 17.098]]}, "structure_after_r2SCAN": {"cell_angstrom": [10.5, 10.5, 29.0], "elements": "Si O O O O Si O Si O O O O O O O O Si O O O O Si Si O Si Si Si Si O O O O O O O O O Si O O O Si Si O O O Si O Si Si Si Si O O Si O O O O O O O Si Si O O Si Si O Si O O O O O O O Hf O O O O O O Hf Hf Hf Hf Hf Hf Hf O O Hf Hf Hf Hf Hf Hf Hf Hf Hf Hf O O O O O Hf O O O Hf O O Hf O O O O O O O O O O O O O Hf O O Hf O O O O O Hf O O O O O Ho O O Ho Ho O O Ho O O O Ho O O Ti O Ho Ti O O O", "tags": "000001100110010111111111100010001000000110111110011101001001010011111110221112121112121112222121111112212212211121221112221222122211222211122112111111111111111111111", "positions_angstrom": [[9.438, 1.567, 7.225], [3.667, 6.087, 7.384], [10.252, 8.343, 5.605], [7.912, 2.169, 7.378], [0.241, 3.894, 8.506], [5.294, 6.156, 10.859], [6.165, 1.324, 11.568], [0.986, 3.529, 7.133], [6.335, 0.138, 7.14], [8.323, 7.93, 10.565], [8.958, 3.578, 9.893], [3.45, 8.221, 8.908], [4.907, 9.695, 5.248], [0.787, 2.637, 10.63], [9.073, 8.654, 8.104], [2.185, 4.142, 12.25], [2.157, 5.579, 11.399], [0.66, 2.096, 13.196], [1.25, 5.42, 10.1], [4.292, -0.028, 10.402], [5.862, 7.563, 11.532], [7.018, 8.627, 11.146], [1.504, 5.144, 17.425], [3.7, 5.993, 11.19], [10.15, 4.96, 9.701], [6.342, 1.71, 7.495], [2.511, 9.424, 8.318], [1.383, 8.343, 5.808], [6.114, 4.864, 11.277], [2.467, 2.821, 7.255], [5.47, 8.047, 7.188], [5.261, 2.635, 6.679], [10.504, 5.161, 14.013], [9.355, 0.16, 6.444], [1.267, 4.969, 6.459], [10.402, 2.577, 6.369], [9.43, 6.233, 8.845], [3.481, 10.419, 5.66], [10.253, 1.352, 8.619], [2.257, 9.294, 11.72], [5.424, 6.444, 9.264], [2.72, 5.62, 6.138], [2.766, 0.067, 10.866], [9.641, 5.325, 11.377], [5.951, 1.737, 9.094], [7.259, 9.578, 12.507], [1.612, 2.616, 11.994], [7.583, 8.795, 5.859], [6.082, 9.27, 6.324], [5.746, 0.555, 10.174], [6.532, 0.495, 12.979], [9.44, 7.752, 9.398], [2.229, 6.995, 5.374], [9.033, 1.363, 11.073], [9.071, 9.065, 6.515], [2.196, 9.582, 5.089], [1.495, 6.848, 12.286], [1.453, 8.596, 7.414], [3.56, 4.339, 5.472], [6.639, 9.733, 9.998], [3.37, 10.364, 7.3], [0.341, 8.147, 10.167], [4.518, 7.212, 8.197], [3.714, 2.834, 6.158], [10.38, 8.914, 12.705], [3.107, 2.958, 14.83], [0.931, 8.313, 11.685], [9.275, 5.284, 12.948], [2.713, 1.449, 11.714], [9.884, 2.187, 9.973], [1.948, 10.415, 9.465], [3.457, 1.497, 5.228], [0.701, 9.594, 21.442], [4.206, 1.82, 21.65], [9.471, 2.66, 16.015], [2.576, 5.551, 18.488], [0.427, 1.106, 18.788], [7.704, 0.348, 23.03], [5.674, 0.128, 18.941], [7.7, 9.594, 21.443], [6.113, 7.994, 15.297], [6.043, 3.111, 19.78], [1.605, 1.323, 16.315], [5.952, 6.755, 23.461], [7.768, 4.598, 19.423], [4.204, 0.346, 23.029], [9.491, 2.314, 18.012], [7.494, 9.576, 19.291], [4.028, 4.836, 15.044], [2.452, 8.185, 21.926], [9.453, 2.938, 21.946], [9.451, 4.312, 23.415], [2.454, 1.498, 23.466], [6.062, 6.758, 17.353], [5.953, 8.185, 21.926], [0.93, 9.751, 19.388], [2.338, 1.979, 18.205], [4.599, 1.66, 15.238], [4.16, 8.616, 15.486], [6.188, 1.894, 18.146], [4.184, 9.198, 19.238], [7.702, 5.604, 23.04], [4.202, 5.605, 23.04], [5.94, 8.318, 19.831], [9.452, 6.754, 23.461], [5.951, 9.559, 23.393], [9.39, 7.762, 15.623], [2.45, 4.312, 23.415], [5.954, 2.937, 21.947], [10.096, -0.026, 15.092], [6.086, 5.736, 19.03], [9.486, 8.751, 19.589], [0.702, 5.604, 23.039], [7.573, 8.286, 17.716], [4.201, 4.345, 21.461], [0.703, 0.348, 23.029], [9.272, 3.222, 19.766], [7.632, 3.441, 17.721], [2.788, 0.14, 18.849], [0.702, 4.346, 21.459], [5.952, 4.313, 23.414], [7.703, 4.346, 21.46], [2.411, 8.369, 19.811], [0.703, 1.823, 21.65], [9.455, 9.557, 23.394], [2.451, 6.754, 23.459], [4.238, 2.547, 17.606], [4.203, 7.068, 21.644], [0.702, 7.068, 21.642], [9.453, 8.184, 21.926], [2.645, 2.97, 19.828], [8.905, 6.04, 18.79], [2.454, 2.937, 21.946], [9.454, 1.497, 23.468], [7.702, 7.068, 21.643], [7.705, 1.822, 21.651], [7.46, 5.831, 16.011], [7.676, 1.399, 13.63], [9.522, 7.567, 17.726], [5.956, 1.497, 23.468], [2.454, 9.559, 23.394], [5.52, 3.61, 14.464], [2.076, 8.869, 15.156], [4.198, 9.593, 21.441], [7.433, 3.24, 11.493], [0.512, 9.08, 17.526], [8.319, 6.578, 13.311], [4.22, 4.446, 19.218], [0.881, 3.162, 15.131], [2.073, 5.017, 15.848], [5.161, 0.323, 13.775], [1.156, 6.859, 14.813], [3.531, 6.768, 14.58], [8.351, 3.974, 13.27], [6.374, 1.74, 16.158], [9.609, 0.417, 13.059], [8.088, 0.835, 18.416], [4.429, 8.076, 17.439], [7.82, 7.239, 14.911], [0.907, 3.609, 17.604], [7.545, 3.453, 15.344], [1.0, 10.132, 16.004], [4.035, -0.02, 16.113], [10.966, 6.32, 17.035], [4.844, 5.276, 16.747]]}, "notes_on_the_results": {"known_limit": "Where our DFT code holds a lanthanide's 4f shell in the core, it uses pslibrary's PAW files with an added f projector. That projector was set by agreement with VASP, so a repeat in VASP isn't wholly independent. "}, "run_times": ["melt and quench of 2 cells with the learned potential PET-MAD, 64 runs (165 atoms): 2,099 to 6,058 s each on 4 vCPUs (AMD EPYC, Intel Xeon).", "r²SCAN relaxation in our DFT code, 128 runs (165 atoms): 140 to 911 s each on 16 vCPUs (AMD EPYC, Intel Xeon).", "HSE06 single point in our DFT code, 4 runs (165 atoms): 481 to 736 s each on 16 vCPUs (AMD EPYC)."]}